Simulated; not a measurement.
{"formula": "TiRh", "space_group": "P4/mmm", "property": "surface energy and work function", "of": {"face": "(0 0 1)", "termination": "half a plane of Ti, with Rh at 1.70 Å beneath it as cut"}, "method": {"name": "r²SCAN on a slab", "program": "dft", "known_error": "In our r²SCAN tests on four faces of Fe and Ni, work functions were 0.25 to 1.0 eV too low, and Fe's mean surface energy matched measurement; other magnets' are untested."}, "notes": ["The slab was started in the crystal's magnetic order, and no other was tried at the face.", "The surface stress is rough: in our test on one face of a metal, it went from 0.8 to 1.9 N/m with the mesh and the thickness.", "The cut leaves half of one plane on each side, and a face that ends in a whole plane can have very different values.", "The slab is bare and stoichiometric. A learned potential (PET-OMat) chose its cut and starting positions, from which r²SCAN relaxed it. A reconstruction may have been missed, and no other thickness was tried.", "The remaining notes are on the crystal's structure and ground state.", "A real form can lie above another if it is made at high pressure or temperature. DFT can also misrank two forms, as r²SCAN puts rutile above anatase, and hcp Co above bcc."], "caution": "The crystal's structure or ground state is in some doubt; see the notes after the results.", "values": {"surface_energy_J_per_m2": 2.53, "work_function_eV": 2.72, "tensile_surface_stress_averaged_over_directions_N_per_m": 2.0, "outer_atoms_move_out_from_slab_middle_A": {"Ti": -0.39}}, "structure": {"cell": {"a": 2.945, "c": 3.395}, "sites": [["Ti", "1a", 0, 0, 0], ["Rh", "1d", 0.5, 0.5, 0.5]], "relaxed_in": "r²SCAN", "starting_structure": "a calculated one from the Materials Project", "slab": {"atoms": 16, "thickness_A": 13.6, "surface_cell": {"a": 4.16, "b": 4.16, "gamma": 90.0}}}, "ground_state": {"method": "r²SCAN", "program": "dft", "energy_above_hull_meV_per_atom": 24, "magnetic_order": "antiferromagnetic", "kind_of_order_is_decided_in_this_method": false}, "notes_on_the_results": {"notes": ["The cut breaks 46.1 Ti–Rh (2.69 Å) and 34.6 Ti–Ti (2.94 to 3.40 Å) bonds per nm², for the two new faces together.", "Another cut of this face gives 2.3 J/m², as the mean of its two sides.", "Another cut of this face gives 2.4 J/m².", "The remaining notes are on the crystal's structure and ground state.", "The crystal lies 24 meV per atom above another structure of this formula, one built by analogy with a form of ZrRh, in space group Cmcm.", "The magnetic order is undecided, since the lowest states are too close to rank with confidence. DFT often gives a metal weak moments that the real one lacks, so this one's may not be real."]}, "run_times": {"this_property": ["The learned potential PET-OMat, first guess at the structure, which DFT may not use (4 atoms): 12 s on 4 vCPUs (Intel Xeon).", "The learned potential PET-OMat, screening and relaxations of candidate slabs, 3 runs (at most 96 atoms): from 22 s (1 face) to 78 s (12 faces) on 16 vCPUs (Intel Xeon), summing to 2.1 min.", "r²SCAN relaxation in a fixed cell, 7 runs (spin-polarised, cell with vacuum): from 94 s (8 atoms, 169 k-points, 5 steps) to 5.2 min (16 atoms, 78 k-points, 4 steps) on 16 vCPUs, summing to 20 min.", "r²SCAN relaxation in a fixed cell (32 atoms, 39 k-points, spin-polarised, cell with vacuum, 9 steps): 67 min on 32 vCPUs (Intel Xeon).", "r²SCAN single point, 6 runs: from 29 s (20 atoms, 133 k-points, cell with vacuum) to 3.2 min (32 atoms, 76 k-points, spin-polarised, cell with vacuum) on 16 vCPUs, summing to 7.4 min.", "r²SCAN single point, 7 runs: from 14 s (8 atoms, 1,690 k-points) to 1.9 min (8 atoms, 361 k-points, spin-polarised, cell with vacuum) on 4 vCPUs (AMD EPYC), summing to 5.9 min.", "r²SCAN relaxation in a fixed cell, with its SCF unconverged (32 atoms, 39 k-points, spin-polarised, cell with vacuum, 2 steps): 12 min on 16 vCPUs (AMD EPYC).", "Together these used 47 vCPU-hours.", "These runs were for 6 cuts of its faces together."]}}